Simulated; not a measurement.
{"material": "Ti₃Pt₅ on diamond(110)", "family": "contacts to diamond", "design": {"semiconductor": "diamond", "face": "(110)", "contact": "Ti3Pt5", "termination": null}, "name": "Ti₃Pt₅ on diamond(110)", "semiconductor": "diamond", "semiconductor_face": "(110)", "contact": "Ti3Pt5", "contact_structure": "relaxed from COD 1522192", "contact_space_group": "Ibam", "spin": "none, so any magnetic order is left out", "terminating_element": null, "segregated_element": null, "method": "Periodic cells of alternating semiconductor and contact, each with two interfaces and its own orientation of the contact, which takes the strain. The learned potential PET-MAD chose each cell's endings and arrangement. Our DFT code then relaxed all but the semiconductor's middle in r²SCAN (PAW, 480 eV). A barrier joins r²SCAN's Fermi level to the bulk's HSE06 band edges through the electrostatic potential in that middle, with spin–orbit coupling in the valence edge. It and the interface energy are means of the cell's two interfaces. The interface energy is against the bulk semiconductor and the strained contact, whose strain energy is the learned potential's, at the chemical potentials given, which are in the middle of any range that is left free, and against the pure element for any added atoms. That with no reservoir has each cell at the potentials that favour it least, of those that the two crystals allow. A relaxation has settled once its forces are under 0.12 eV/Å and the next step promises under 0.03 eV, or once they are under 0.35 eV/Å and two steps have gained under 0.03 eV.", "check_against_measurements": {"summary": "This method failed its comparison with measurements on such contacts. Against published hole barriers of 38 contacts on bare or terminated diamond, it was 0.62 eV off (root mean square), and 0.31 eV too high on average. The difference between two contacts or terminations was 0.66 eV off, which ties with the 0.67 eV of predicting none. Compounds and interface energies are unchecked. That comparison came before terminated faces were made to keep their order, and a rerun of most of those cases was no better. The calculated gap is 5.30 eV, against a measured 5.47 (as quoted by Baumann and Nemanich, Journal of Applied Physics 83, 2072, 1998). So these values are this method's, and aren't known to be a real contact's.", "properties": {}}, "notes": ["every interface is clean and at 0 K; the search lets the outer 3 to 4 Å of each crystal mix, which for a reactive metal can take up most or all of the contact, as that may be only 11 Å thick", "the search is short and can miss the lowest arrangement, and the barriers have no image lowering or band bending", "the k-mesh is shifted to leave out the zone's centre, so states at a band's very edge aren't sampled; a negative barrier means that the Fermi level lies in the band, and its size is rough", "VASP supplied the band edges' small steps from the k-mesh to the true extrema, and the spin–orbit shift"], "electron_barrier_eV": 4.21, "hole_barrier_eV": 1.09, "hse06_band_gap_eV": 5.3, "interface_energy_J_per_m2": 3.96, "interface_energy_with_no_reservoir_J_per_m2": 4.25, "values_are": "means over the cells", "cells_without_a_result": 0, "barrier_standard_error_eV": 0.11, "barrier_standard_error_is": "from these cells' scatter", "chemical_potentials_against_the_elements_eV": {"C": 0.0, "Ti": -1.37, "Pt": -0.82}, "cells": [{"contact_face": "(110)", "contact_strains_percent": [6.1, 0.6], "area_angstrom2": 53.8, "formula": "C180Pt32Ti22", "electron_barrier_eV": 4.09, "hole_barrier_eV": 1.2, "interface_energy_J_per_m2": 4.02, "k_mesh": [4, 4, 1], "largest_force_eV_per_angstrom": 0.172, "relaxation_settled": true, "thickest_mixed_layer_angstrom": 0.0, "contact_atoms": 54, "contact_atoms_over_3.6_angstrom_from_the_semiconductors": 36, "structure_from_the_learned_potential": {"lattice_angstrom": [[2.518, 7.121, 0.0], [-7.553, 0.0, 0.0], [-2.246, -2.299, 35.28]], "species": ["Ti", "Pt", "Pt", "Ti", "Pt", "Pt", "Pt", "Pt", "Ti", "Ti", "Ti", "Pt", "Ti", "C", "C", "C", "C", "C", "C", "C", "C", "C", "C", "C", "C", "C", "C", "C", "C", "C", "C", "C", "C", "C", "C", "C", "C", "C", "C", "C", "C", "C", "C", "C", "C", "C", "C", "C", "C", "C", "C", "C", "C", "C", "C", "C", "C", "C", "C", "C", "C", "C", "C", "C", "C", "C", "C", "C", "C", "C", "C", "C", "C", "C", "C", "C", "C", "C", "C", "C", "C", "C", "C", "C", "C", "C", "C", "C", "C", "C", "C", "C", "C", "C", "C", "C", "C", "C", "C", "C", "C", "C", "C", "C", "C", "C", "C", "C", "C", "C", "C", "C", "C", "C", "C", "C", "C", "C", "C", "C", "C", "C", "C", "C", "C", "C", "C", "C", "C", "C", "C", "C", "C", "C", "C", "C", "C", "C", "C", "C", "C", "C", "C", "C", "C", "C", "C", "C", "C", "C", "C", "C", "C", "C", "C", "C", "C", "C", "C", "C", "C", "C", "C", "C", "C", "C", "C", "C", "C", "C", "C", "C", "C", "C", "C", "C", "C", "C", "C", "C", "C", "C", "C", "C", "C", "C", "C", "C", "C", "C", "C", "C", "C", "Ti", "Pt", "Ti", "Ti", "Ti", "Pt", "Pt", "Pt", "Pt", "Ti", "Pt", "Pt", "Ti", "Pt", "Pt", "Pt", "Ti", "Pt", "Ti", "Ti", "Pt", "Ti", "Pt", "Pt", "Pt", "Ti", "Pt", "Pt", "Ti", "Pt", "Pt", "Pt", "Ti", "Pt", "Ti", "Ti", "Pt", "Ti", "Pt", "Pt", "Pt"], "cartesian_positions_angstrom": [[0.07, 6.594, -13.716], [-5.157, 0.006, -13.62], [-0.17, 3.707, -13.553], [-3.092, 4.46, -13.384], [-0.134, 0.982, -12.758], [-5.672, 5.106, -12.33], [-1.31, 5.391, -11.639], [-3.699, 1.243, -11.688], [-6.094, 2.639, -11.401], [-1.404, 2.742, -11.324], [-3.561, 6.784, -11.087], [-3.707, 3.908, -10.938], [1.013, 6.976, -10.923], [0.008, 2.603, -9.518], [-6.284, 1.748, -9.476], [-1.264, 1.754, -9.465], [-3.765, 1.778, -9.442], [-1.27, 5.455, -9.426], [-5.014, 2.614, -9.412], [-5.052, 6.247, -9.398], [-2.54, 2.649, -9.388], [-3.786, 5.382, -9.37], [-2.538, 6.238, -9.351], [1.252, 5.425, -9.365], [0.002, 6.21, -9.324], [0.011, 3.571, -8.262], [-1.265, 4.432, -8.246], [1.282, 4.43, -8.235], [-3.778, 0.863, -8.194], [-5.03, 3.547, -8.187], [-6.289, 0.894, -8.184], [-2.524, 3.577, -8.177], [-1.256, 0.895, -8.174], [-3.79, 4.445, -8.16], [0.008, 0.024, -8.159], [-5.046, 0.014, -8.154], [-2.512, 0.022, -8.137], [0.0, 2.688, -6.955], [-3.773, 1.792, -6.932], [-6.299, 1.795, -6.927], [-1.251, 5.342, -6.934], [-1.253, 1.801, -6.923], [1.258, 5.339, -6.916], [-5.036, 2.675, -6.913], [-2.515, 2.683, -6.915], [-5.034, 6.235, -6.911], [-3.778, 5.343, -6.907], [-2.514, 6.233, -6.907], [0.001, 6.238, -6.899], [0.006, 3.561, -5.676], [1.262, 4.448, -5.663], [-1.252, 4.452, -5.676], [-3.776, 0.899, -5.666], [-6.289, 0.895, -5.666], [0.007, 0.0, -5.658], [-2.517, 3.566, -5.657], [-5.03, 3.559, -5.65], [-1.254, 0.888, -5.668], [-3.776, 4.458, -5.656], [0.0, 7.122, -5.647], [-2.512, 7.121, -5.654], [-0.004, 2.668, -4.414], [-6.297, 1.781, -4.406], [1.256, 5.341, -4.406], [-5.034, 2.663, -4.401], [-3.77, 1.782, -4.402], [-2.512, 2.672, -4.405], [-1.263, 5.338, -4.405], [-5.038, 6.233, -4.402], [-1.259, 1.775, -4.412], [-3.776, 5.34, -4.398], [-2.519, 6.236, -4.403], [-0.004, 6.231, -4.399], [-2.518, 0.0, -3.147], [-1.259, 4.451, -3.147], [-2.518, 3.561, -3.147], [-3.777, 0.89, -3.147], [-7.553, 0.0, -3.147], [1.259, 4.451, -3.147], [0.0, 3.561, -3.147], [-1.259, 0.89, -3.147], [-5.036, 0.0, -3.147], [-3.777, 4.451, -3.147], [-5.036, 3.561, -3.147], [-6.294, 0.89, -3.147], [-1.259, 1.78, -1.888], [0.0, 6.231, -1.888], [-1.259, 5.341, -1.888], [-2.518, 2.67, -1.888], [-6.294, 1.78, -1.888], [-5.036, 6.231, -1.888], [1.259, 5.341, -1.888], [0.0, 2.67, -1.888], [-3.777, 1.78, -1.888], [-2.518, 6.231, -1.888], [-3.777, 5.341, -1.888], [-5.036, 2.67, -1.888], [0.0, 3.561, -0.629], [-1.259, 0.89, -0.629], [-2.518, 0.0, -0.629], [-1.259, 4.451, -0.629], [-5.036, 3.561, -0.629], [-6.294, 0.89, -0.629], [0.0, 0.0, -0.629], [1.259, 4.451, -0.629], [-2.518, 3.561, -0.629], [-3.777, 0.89, -0.629], [-5.036, 0.0, -0.629], [-3.777, 4.451, -0.629], [1.259, 5.341, 0.629], [0.0, 2.67, 0.629], [-1.259, 1.78, 0.629], [0.0, 6.231, 0.629], [-3.777, 5.341, 0.629], [-5.036, 2.67, 0.629], [-6.294, 1.78, 0.629], [-5.036, 6.231, 0.629], [-1.259, 5.341, 0.629], [-2.518, 2.67, 0.629], [-3.777, 1.78, 0.629], [-2.518, 6.231, 0.629], [-7.553, 0.0, 1.888], [1.259, 4.451, 1.888], [0.0, 3.561, 1.888], [-1.259, 0.89, 1.888], [-5.036, 0.0, 1.888], [-3.777, 4.451, 1.888], [-5.036, 3.561, 1.888], [-6.294, 0.89, 1.888], [-2.518, 0.0, 1.888], [-1.259, 4.451, 1.888], [-2.518, 3.561, 1.888], [-3.777, 0.89, 1.888], [-6.294, 1.78, 3.147], [-5.036, 6.231, 3.147], [1.259, 5.341, 3.147], [0.0, 2.67, 3.147], [-3.777, 1.78, 3.147], [-2.518, 6.231, 3.147], [-3.777, 5.341, 3.147], [-5.036, 2.67, 3.147], [-1.259, 1.78, 3.147], [0.0, 6.231, 3.147], [-1.259, 5.341, 3.147], [-2.518, 2.67, 3.147], [-1.261, 4.45, 4.396], [-1.257, 0.896, 4.407], [-0.001, -0.002, 4.398], [1.263, 4.447, 4.393], [-6.299, 0.893, 4.402], [-3.778, 4.454, 4.401], [-2.524, 3.564, 4.401], [-5.041, 0.005, 4.404], [-5.03, 3.551, 4.416], [0.0, 3.56, 4.41], [-2.512, 0.002, 4.413], [-3.775, 0.882, 4.415], [-5.032, 6.226, 5.644], [1.256, 5.338, 5.643], [-1.26, 5.34, 5.647], [-2.517, 6.236, 5.654], [-1.265, 1.769, 5.668], [-3.773, 5.336, 5.657], [-6.296, 1.777, 5.663], [-5.029, 2.655, 5.679], [-2.522, 2.664, 5.66], [-0.007, 2.662, 5.666], [-0.003, 6.231, 5.67], [-3.772, 1.766, 5.687], [-1.263, 4.433, 6.881], [1.262, 4.438, 6.889], [-7.541, 0.009, 6.898], [-3.778, 4.431, 6.903], [-2.516, 3.556, 6.917], [-5.039, 3.569, 6.923], [-6.291, 0.893, 6.928], [-1.258, 0.876, 6.926], [-0.004, 3.58, 6.928], [-5.043, 0.024, 6.964], [-2.523, 0.022, 6.982], [-3.786, 0.896, 6.994], [-1.262, 5.371, 8.06], [-2.51, 6.146, 8.087], [1.278, 5.342, 8.083], [-5.03, 6.196, 8.111], [-1.237, 1.809, 8.135], [-6.313, 1.834, 8.145], [-3.763, 5.333, 8.139], [0.01, 6.121, 8.163], [-0.007, 2.675, 8.188], [-2.518, 2.698, 8.206], [-5.052, 2.706, 8.214], [-3.79, 1.849, 8.259], [-2.292, 4.63, 9.665], [-0.08, 0.542, 9.693], [-5.27, 4.788, 9.827], [-2.378, 1.725, 10.066], [-5.239, 1.798, 10.136], [-0.079, 3.226, 10.412], [0.025, 6.195, 10.376], [-3.177, 6.464, 11.12], [-3.66, 3.473, 11.499], [1.808, 7.097, 12.132], [-3.63, 0.74, 12.301], [1.356, 4.431, 12.366], [-1.35, 4.968, 12.465], [-6.227, 1.494, 13.271], [-1.474, 2.356, 13.171], [-3.94, 5.675, 13.531], [-3.992, 3.054, 14.052], [0.341, 6.182, 14.25], [-4.572, 0.002, 14.68], [0.467, 3.54, 14.649], [-1.91, 4.491, 15.12], [-0.078, 0.49, 15.314], [-2.568, 1.463, 15.725], [-5.123, 4.946, 15.806], [-5.421, 2.061, 16.09], [-0.15, 5.748, 16.811], [-3.05, 6.433, 17.018], [-0.48, 2.823, 17.014], [-3.377, 3.509, 17.218], [-0.628, 0.074, 17.943], [-3.481, 0.669, 18.31], [-5.978, 4.311, 18.254], [-5.963, 1.644, 18.72], [-1.612, 4.766, 18.911], [-3.993, 5.719, 19.38], [-1.473, 2.136, 19.349], [-3.865, 3.076, 19.781], [0.465, 6.202, 19.978], [-2.063, 6.907, 20.857], [0.396, 3.581, 20.533], [0.176, 0.64, 20.767]]}, "structure_relaxed_in_r2scan": {"lattice_angstrom": [[2.518, 7.121, 0.0], [-7.553, 0.0, 0.0], [-2.269, -2.462, 35.072]], "species": ["Ti", "Pt", "Pt", "Ti", "Pt", "Pt", "Pt", "Pt", "Ti", "Ti", "Ti", "Pt", "Ti", "C", "C", "C", "C", "C", "C", "C", "C", "C", "C", "C", "C", "C", "C", "C", "C", "C", "C", "C", "C", "C", "C", "C", "C", "C", "C", "C", "C", "C", "C", "C", "C", "C", "C", "C", "C", "C", "C", "C", "C", "C", "C", "C", "C", "C", "C", "C", "C", "C", "C", "C", "C", "C", "C", "C", "C", "C", "C", "C", "C", "C", "C", "C", "C", "C", "C", "C", "C", "C", "C", "C", "C", "C", "C", "C", "C", "C", "C", "C", "C", "C", "C", "C", "C", "C", "C", "C", "C", "C", "C", "C", "C", "C", "C", "C", "C", "C", "C", "C", "C", "C", "C", "C", "C", "C", "C", "C", "C", "C", "C", "C", "C", "C", "C", "C", "C", "C", "C", "C", "C", "C", "C", "C", "C", "C", "C", "C", "C", "C", "C", "C", "C", "C", "C", "C", "C", "C", "C", "C", "C", "C", "C", "C", "C", "C", "C", "C", "C", "C", "C", "C", "C", "C", "C", "C", "C", "C", "C", "C", "C", "C", "C", "C", "C", "C", "C", "C", "C", "C", "C", "C", "C", "C", "C", "C", "C", "C", "C", "C", "C", "Ti", "Pt", "Ti", "Ti", "Ti", "Pt", "Pt", "Pt", "Pt", "Ti", "Pt", "Pt", "Ti", "Pt", "Pt", "Pt", "Ti", "Pt", "Ti", "Ti", "Pt", "Ti", "Pt", "Pt", "Pt", "Ti", "Pt", "Pt", "Ti", "Pt", "Pt", "Pt", "Ti", "Pt", "Ti", "Ti", "Pt", "Ti", "Pt", "Pt", "Pt"], "cartesian_positions_angstrom": [[0.038, 6.669, -13.667], [-5.267, 0.123, -13.565], [-0.17, 3.789, -13.46], [-3.129, 4.537, -13.36], [-0.245, 1.028, -12.739], [-5.676, 5.122, -12.241], [-1.383, 5.554, -11.644], [-3.652, 1.342, -11.747], [-6.019, 2.65, -11.433], [-1.346, 2.838, -11.281], [-3.587, 6.871, -11.02], [-3.664, 3.916, -10.928], [1.016, 7.061, -10.866], [0.018, 2.61, -9.493], [-6.274, 1.75, -9.472], [-1.264, 1.784, -9.455], [-3.77, 1.788, -9.432], [-1.27, 5.418, -9.408], [-5.014, 2.622, -9.406], [-5.042, 6.241, -9.393], [-2.553, 2.657, -9.385], [-3.78, 5.366, -9.376], [-2.526, 6.215, -9.344], [1.259, 5.41, -9.376], [-0.014, 6.165, -9.346], [0.004, 3.553, -8.251], [-1.261, 4.421, -8.232], [1.264, 4.422, -8.225], [-3.778, 0.864, -8.204], [-5.036, 3.557, -8.194], [-6.284, 0.885, -8.187], [-2.523, 3.568, -8.176], [-1.263, 0.891, -8.186], [-3.786, 4.445, -8.155], [0.007, 0.018, -8.166], [-5.04, 0.005, -8.158], [-2.52, 0.014, -8.168], [0.001, 2.674, -6.947], [-3.774, 1.787, -6.933], [-6.297, 1.786, -6.932], [-1.257, 5.337, -6.934], [-1.258, 1.787, -6.929], [1.257, 5.344, -6.932], [-5.038, 2.668, -6.927], [-2.515, 2.674, -6.918], [-5.037, 6.235, -6.911], [-3.778, 5.344, -6.906], [-2.514, 6.231, -6.906], [-0.002, 6.227, -6.918], [0.003, 3.562, -5.679], [1.261, 4.449, -5.675], [-1.258, 4.444, -5.672], [-3.779, 0.889, -5.672], [-6.295, 0.892, -5.666], [-0.001, 0.002, -5.659], [-2.521, 3.562, -5.662], [-5.037, 3.557, -5.666], [-1.258, 0.893, -5.664], [-3.781, 4.451, -5.655], [-0.0, 7.124, -5.662], [-2.518, 7.119, -5.654], [-0.0, 2.672, -4.412], [-6.295, 1.782, -4.408], [1.257, 5.339, -4.409], [-5.035, 2.67, -4.406], [-3.776, 1.78, -4.409], [-2.519, 2.672, -4.405], [-1.256, 5.341, -4.409], [-5.039, 6.232, -4.403], [-1.26, 1.783, -4.406], [-3.78, 5.342, -4.401], [-2.517, 6.229, -4.4], [0.001, 6.232, -4.406], [-2.518, 0.0, -3.147], [-1.259, 4.451, -3.147], [-2.518, 3.561, -3.147], [-3.777, 0.89, -3.147], [-7.553, 0.0, -3.147], [1.259, 4.451, -3.147], [0.0, 3.561, -3.147], [-1.259, 0.89, -3.147], [-5.036, 0.0, -3.147], [-3.777, 4.451, -3.147], [-5.036, 3.561, -3.147], [-6.294, 0.89, -3.147], [-1.259, 1.78, -1.888], [0.0, 6.231, -1.888], [-1.259, 5.341, -1.888], [-2.518, 2.67, -1.888], [-6.294, 1.78, -1.888], [-5.036, 6.231, -1.888], [1.259, 5.341, -1.888], [0.0, 2.67, -1.888], [-3.777, 1.78, -1.888], [-2.518, 6.231, -1.888], [-3.777, 5.341, -1.888], [-5.036, 2.67, -1.888], [0.0, 3.561, -0.629], [-1.259, 0.89, -0.629], [-2.518, 0.0, -0.629], [-1.259, 4.451, -0.629], [-5.036, 3.561, -0.629], [-6.294, 0.89, -0.629], [0.0, 0.0, -0.629], [1.259, 4.451, -0.629], [-2.518, 3.561, -0.629], [-3.777, 0.89, -0.629], [-5.036, 0.0, -0.629], [-3.777, 4.451, -0.629], [1.259, 5.341, 0.629], [0.0, 2.67, 0.629], [-1.259, 1.78, 0.629], [0.0, 6.231, 0.629], [-3.777, 5.341, 0.629], [-5.036, 2.67, 0.629], [-6.294, 1.78, 0.629], [-5.036, 6.231, 0.629], [-1.259, 5.341, 0.629], [-2.518, 2.67, 0.629], [-3.777, 1.78, 0.629], [-2.518, 6.231, 0.629], [-7.553, 0.0, 1.888], [1.259, 4.451, 1.888], [0.0, 3.561, 1.888], [-1.259, 0.89, 1.888], [-5.036, 0.0, 1.888], [-3.777, 4.451, 1.888], [-5.036, 3.561, 1.888], [-6.294, 0.89, 1.888], [-2.518, 0.0, 1.888], [-1.259, 4.451, 1.888], [-2.518, 3.561, 1.888], [-3.777, 0.89, 1.888], [-6.294, 1.78, 3.147], [-5.036, 6.231, 3.147], [1.259, 5.341, 3.147], [0.0, 2.67, 3.147], [-3.777, 1.78, 3.147], [-2.518, 6.231, 3.147], [-3.777, 5.341, 3.147], [-5.036, 2.67, 3.147], [-1.259, 1.78, 3.147], [0.0, 6.231, 3.147], [-1.259, 5.341, 3.147], [-2.518, 2.67, 3.147], [-1.259, 4.453, 4.404], [-1.259, 0.892, 4.404], [-0.0, -0.0, 4.4], [1.256, 4.45, 4.398], [-6.295, 0.888, 4.404], [-3.773, 4.448, 4.4], [-2.516, 3.558, 4.408], [-5.033, 0.004, 4.411], [-5.034, 3.561, 4.408], [-0.002, 3.561, 4.41], [-2.518, 0.003, 4.414], [-3.775, 0.891, 4.418], [-5.032, 6.23, 5.652], [1.26, 5.342, 5.648], [-1.258, 5.35, 5.661], [-2.518, 6.232, 5.67], [-1.257, 1.78, 5.66], [-3.775, 5.336, 5.652], [-6.292, 1.779, 5.663], [-5.037, 2.667, 5.673], [-2.518, 2.662, 5.671], [0.002, 2.667, 5.674], [0.0, 6.234, 5.678], [-3.78, 1.781, 5.686], [-1.258, 4.438, 6.909], [1.263, 4.445, 6.898], [-7.545, 0.01, 6.9], [-3.782, 4.435, 6.908], [-2.514, 3.56, 6.927], [-5.044, 3.568, 6.929], [-6.292, 0.894, 6.933], [-1.256, 0.885, 6.916], [0.0, 3.588, 6.946], [-5.038, 0.029, 6.966], [-2.518, 0.032, 6.974], [-3.782, 0.902, 6.991], [-1.245, 5.407, 8.087], [-2.518, 6.162, 8.116], [1.267, 5.356, 8.084], [-5.033, 6.207, 8.118], [-1.223, 1.794, 8.127], [-6.316, 1.827, 8.147], [-3.77, 5.332, 8.135], [0.011, 6.153, 8.148], [-0.006, 2.662, 8.172], [-2.513, 2.668, 8.196], [-5.057, 2.701, 8.212], [-3.795, 1.842, 8.235], [-2.278, 4.519, 9.613], [-0.113, 0.536, 9.669], [-5.229, 4.699, 9.761], [-2.428, 1.622, 10.026], [-5.308, 1.795, 10.17], [-0.119, 3.11, 10.49], [0.122, 6.021, 10.382], [-3.142, 6.451, 10.992], [-3.541, 3.426, 11.482], [1.866, 7.044, 12.102], [-3.608, 0.664, 12.198], [1.484, 4.344, 12.31], [-1.3, 4.908, 12.412], [-6.191, 1.452, 13.167], [-1.427, 2.278, 13.121], [-3.838, 5.62, 13.418], [-3.966, 2.988, 13.991], [0.366, 6.139, 14.14], [-4.549, -0.036, 14.591], [0.495, 3.479, 14.543], [-1.884, 4.438, 15.033], [-0.044, 0.459, 15.232], [-2.546, 1.372, 15.638], [-5.145, 4.915, 15.674], [-5.388, 2.021, 16.008], [-0.164, 5.656, 16.703], [-3.067, 6.372, 16.903], [-0.463, 2.753, 16.913], [-3.367, 3.469, 17.113], [-0.659, -0.017, 17.808], [-3.502, 0.632, 18.181], [-5.943, 4.212, 18.149], [-6.003, 1.545, 18.581], [-1.645, 4.686, 18.783], [-4.024, 5.646, 19.272], [-1.498, 2.038, 19.222], [-3.896, 2.985, 19.676], [0.436, 6.137, 19.827], [-2.106, 6.839, 20.698], [0.304, 3.5, 20.404], [0.144, 0.55, 20.65]]}}, {"contact_face": "(101)", "contact_strains_percent": [5.9, -6.3], "area_angstrom2": 53.8, "formula": "C156Pt30Ti18", "electron_barrier_eV": 4.32, "hole_barrier_eV": 0.98, "interface_energy_J_per_m2": 3.91, "k_mesh": [4, 4, 1], "largest_force_eV_per_angstrom": 0.338, "relaxation_settled": true, "thickest_mixed_layer_angstrom": 0.0, "contact_atoms": 48, "contact_atoms_over_3.6_angstrom_from_the_semiconductors": 32, "structure_from_the_learned_potential": {"lattice_angstrom": [[0.0, 7.121, 0.0], [-7.553, 0.0, 0.0], [3.556, 0.218, 30.387]], "species": ["Pt", "Ti", "Pt", "Pt", "Ti", "Pt", "Pt", "Ti", "Pt", "Pt", "Ti", "Pt", "Pt", "Ti", "Ti", "Pt", "C", "C", "C", "C", "C", "C", "C", "C", "C", "C", "C", "C", "C", "C", "C", "C", "C", "C", "C", "C", "C", "C", "C", "C", "C", "C", "C", "C", "C", "C", "C", "C", "C", "C", "C", "C", "C", "C", "C", "C", "C", "C", "C", "C", "C", "C", "C", "C", "C", "C", "C", "C", "C", "C", "C", "C", "C", "C", "C", "C", "C", "C", "C", "C", "C", "C", "C", "C", "C", "C", "C", "C", "C", "C", "C", "C", "C", "C", "C", "C", "C", "C", "C", "C", "C", "C", "C", "C", "C", "C", "C", "C", "C", "C", "C", "C", "C", "C", "C", "C", "C", "C", "C", "C", "C", "C", "C", "C", "C", "C", "C", "C", "C", "C", "C", "C", "C", "C", "C", "C", "C", "C", "C", "C", "C", "C", "C", "C", "C", "C", "C", "C", "C", "C", "C", "C", "C", "C", "C", "C", "C", "C", "C", "C", "C", "C", "C", "C", "C", "C", "C", "C", "C", "C", "C", "C", "Pt", "Ti", "Ti", "Pt", "Pt", "Ti", "Pt", "Pt", "Ti", "Pt", "Pt", "Ti", "Pt", "Pt", "Ti", "Pt", "Ti", "Pt", "Pt", "Pt", "Ti", "Pt", "Pt", "Ti", "Ti", "Pt", "Pt", "Ti", "Pt", "Pt", "Pt", "Ti"], "cartesian_positions_angstrom": [[-0.228, 1.753, -12.65], [-2.203, 7.011, -12.63], [-3.057, 2.355, -12.56], [-7.134, 5.999, -12.439], [-1.26, 4.15, -12.297], [-5.048, 0.578, -12.208], [-3.858, 5.108, -12.175], [-5.659, 3.246, -12.134], [-1.915, 1.249, -10.326], [-7.504, 2.994, -10.238], [-6.986, 0.428, -10.219], [-5.927, 5.171, -10.146], [-1.23, 5.518, -10.105], [-3.109, 3.691, -10.015], [-3.778, 6.551, -9.791], [-4.924, 2.076, -9.74], [-7.535, 3.621, -8.202], [-1.301, 0.818, -8.199], [-6.256, 4.415, -8.185], [-1.258, 4.437, -8.178], [-0.009, 0.042, -8.168], [-4.996, 3.57, -8.145], [-3.75, 4.454, -8.139], [-6.272, 0.829, -8.137], [-2.574, 0.029, -8.118], [-2.506, 3.616, -8.094], [-5.03, 7.118, -8.077], [-3.827, 0.849, -8.064], [-7.554, 2.662, -6.975], [-1.271, 1.798, -6.981], [-7.555, 6.217, -6.96], [-6.292, 1.797, -6.942], [-1.263, 5.365, -6.941], [-6.285, 5.349, -6.949], [-2.519, 2.668, -6.926], [-5.032, 2.667, -6.904], [-2.527, 6.23, -6.905], [-3.77, 5.35, -6.901], [-3.784, 1.81, -6.895], [-5.032, 6.198, -6.893], [-0.003, 3.553, -5.678], [-6.3, 0.895, -5.666], [-1.246, 0.882, -5.693], [-1.257, 4.444, -5.672], [-7.543, -0.01, -5.676], [-6.302, 4.442, -5.682], [-2.515, 3.555, -5.653], [-5.043, 3.56, -5.655], [-2.514, 0.007, -5.651], [-5.048, -0.009, -5.647], [-3.777, 4.438, -5.657], [-3.785, 0.88, -5.651], [-7.56, 2.661, -4.409], [-1.263, 1.772, -4.42], [-6.296, 1.782, -4.406], [-1.26, 5.342, -4.41], [-7.551, 6.224, -4.406], [-6.295, 5.333, -4.416], [-2.517, 2.666, -4.401], [-5.035, 2.669, -4.4], [-2.519, 6.232, -4.4], [-5.037, 6.225, -4.395], [-3.775, 5.335, -4.405], [-3.778, 1.775, -4.404], [0.0, 0.0, -3.147], [-1.259, 4.451, -3.147], [0.0, 3.561, -3.147], [-1.259, 0.89, -3.147], [-5.036, 0.0, -3.147], [-6.294, 4.451, -3.147], [-5.036, 3.561, -3.147], [-6.294, 0.89, -3.147], [-2.518, 0.0, -3.147], [-3.777, 4.451, -3.147], [-2.518, 3.561, -3.147], [-3.777, 0.89, -3.147], [-6.294, 1.78, -1.888], [0.0, 6.231, -1.888], [-6.294, 5.341, -1.888], [0.0, 2.67, -1.888], [-3.777, 1.78, -1.888], [-5.036, 6.231, -1.888], [-3.777, 5.341, -1.888], [-5.036, 2.67, -1.888], [-1.259, 1.78, -1.888], [-2.518, 6.231, -1.888], [-1.259, 5.341, -1.888], [-2.518, 2.67, -1.888], [-5.036, 3.561, -0.629], [-6.294, 0.89, -0.629], [-5.036, 0.0, -0.629], [-6.294, 4.451, -0.629], [-2.518, 3.561, -0.629], [-3.777, 0.89, -0.629], [-2.518, 0.0, -0.629], [-3.777, 4.451, -0.629], [0.0, 3.561, -0.629], [-1.259, 0.89, -0.629], [0.0, 0.0, -0.629], [-1.259, 4.451, -0.629], [-3.777, 5.341, 0.629], [-5.036, 2.67, 0.629], [-3.777, 1.78, 0.629], [-5.036, 6.231, 0.629], [-1.259, 5.341, 0.629], [-2.518, 2.67, 0.629], [-1.259, 1.78, 0.629], [-2.518, 6.231, 0.629], [-6.294, 5.341, 0.629], [-7.553, 2.67, 0.629], [-6.294, 1.78, 0.629], [-7.553, 6.231, 0.629], [-2.518, 0.0, 1.888], [-3.777, 4.451, 1.888], [-2.518, 3.561, 1.888], [-3.777, 0.89, 1.888], [0.0, 0.0, 1.888], [-1.259, 4.451, 1.888], [0.0, 3.561, 1.888], [-1.259, 0.89, 1.888], [-5.036, 0.0, 1.888], [-6.294, 4.451, 1.888], [-5.036, 3.561, 1.888], [-6.294, 0.89, 1.888], [-1.259, 1.78, 3.147], [-2.518, 6.231, 3.147], [-1.259, 5.341, 3.147], [-2.518, 2.67, 3.147], [-6.294, 1.78, 3.147], [-7.553, 6.231, 3.147], [-6.294, 5.341, 3.147], [-7.553, 2.67, 3.147], [-3.777, 1.78, 3.147], [-5.036, 6.231, 3.147], [-3.777, 5.341, 3.147], [-5.036, 2.67, 3.147], [-2.515, -0.0, 4.394], [-1.258, 0.897, 4.397], [-2.528, 3.574, 4.393], [-1.262, 4.45, 4.393], [-3.788, 4.461, 4.403], [-7.551, 0.004, 4.405], [-3.776, 0.889, 4.398], [-6.297, 0.895, 4.421], [-5.04, 3.563, 4.416], [-5.041, 7.128, 4.419], [-6.292, 4.456, 4.423], [0.002, 3.571, 4.411], [-1.268, 1.817, 5.638], [-1.262, 5.345, 5.642], [-2.526, 2.67, 5.642], [-2.51, 6.207, 5.651], [-3.771, 1.792, 5.652], [-3.782, 5.355, 5.671], [-0.005, 6.224, 5.683], [-5.04, 2.65, 5.691], [-0.016, 2.67, 5.687], [-6.303, 1.8, 5.697], [-5.036, 6.218, 5.71], [-6.301, 5.35, 5.718], [-2.473, 0.05, 6.813], [-1.266, 0.894, 6.821], [-3.789, 4.398, 6.835], [-3.726, 0.866, 6.865], [-0.019, 0.07, 6.879], [-2.545, 3.561, 6.883], [-1.298, 4.442, 6.889], [-6.282, 0.852, 6.905], [-5.037, 3.58, 6.924], [-0.042, 3.596, 6.93], [-4.993, 0.073, 6.935], [-6.316, 4.387, 6.944], [-1.356, 5.948, 8.49], [-2.509, 1.474, 8.534], [-3.166, 4.323, 8.756], [-5.058, 2.507, 8.845], [-0.361, 2.846, 8.898], [-6.848, 0.468, 8.957], [-6.331, 5.025, 8.98], [-4.366, 6.774, 9.074], [-0.624, 4.78, 10.871], [-2.432, 2.916, 10.924], [-1.224, 0.331, 10.953], [-5.021, 3.878, 11.042], [-6.684, 2.017, 11.182], [-3.22, 5.671, 11.294], [-4.076, 1.014, 11.372], [-6.058, 6.27, 11.392], [-0.931, 2.209, 13.146], [-6.592, 4.022, 13.172], [-1.876, 4.646, 13.42], [-3.874, 2.865, 13.428], [-0.087, 6.409, 13.419], [-5.764, 0.976, 13.462], [-2.541, 0.263, 13.609], [-4.51, 5.548, 13.654], [-5.767, 2.692, 15.47], [-0.187, 0.852, 15.521], [-4.51, 0.138, 15.673], [-2.642, 1.832, 15.71], [-6.404, 5.378, 15.708], [-0.846, 3.588, 15.693], [-3.686, 4.22, 15.957], [-1.788, 6.027, 15.98]]}, "structure_relaxed_in_r2scan": {"lattice_angstrom": [[0.0, 7.121, 0.0], [-7.553, 0.0, 0.0], [2.939, 0.203, 30.292]], "species": ["Pt", "Ti", "Pt", "Pt", "Ti", "Pt", "Pt", "Ti", "Pt", "Pt", "Ti", "Pt", "Pt", "Ti", "Ti", "Pt", "C", "C", "C", "C", "C", "C", "C", "C", "C", "C", "C", "C", "C", "C", "C", "C", "C", "C", "C", "C", "C", "C", "C", "C", "C", "C", "C", "C", "C", "C", "C", "C", "C", "C", "C", "C", "C", "C", "C", "C", "C", "C", "C", "C", "C", "C", "C", "C", "C", "C", "C", "C", "C", "C", "C", "C", "C", "C", "C", "C", "C", "C", "C", "C", "C", "C", "C", "C", "C", "C", "C", "C", "C", "C", "C", "C", "C", "C", "C", "C", "C", "C", "C", "C", "C", "C", "C", "C", "C", "C", "C", "C", "C", "C", "C", "C", "C", "C", "C", "C", "C", "C", "C", "C", "C", "C", "C", "C", "C", "C", "C", "C", "C", "C", "C", "C", "C", "C", "C", "C", "C", "C", "C", "C", "C", "C", "C", "C", "C", "C", "C", "C", "C", "C", "C", "C", "C", "C", "C", "C", "C", "C", "C", "C", "C", "C", "C", "C", "C", "C", "C", "C", "C", "C", "C", "C", "Pt", "Ti", "Ti", "Pt", "Pt", "Ti", "Pt", "Pt", "Ti", "Pt", "Pt", "Ti", "Pt", "Pt", "Ti", "Pt", "Ti", "Pt", "Pt", "Pt", "Ti", "Pt", "Pt", "Ti", "Ti", "Pt", "Pt", "Ti", "Pt", "Pt", "Pt", "Ti"], "cartesian_positions_angstrom": [[0.071, 1.831, -12.636], [-1.862, 7.071, -12.619], [-2.735, 2.431, -12.531], [-6.722, 5.984, -12.356], [-0.941, 4.223, -12.329], [-4.752, 0.702, -12.25], [-3.548, 5.2, -12.115], [-5.39, 3.382, -12.098], [-1.621, 1.304, -10.307], [-7.321, 3.107, -10.24], [-6.708, 0.508, -10.193], [-5.643, 5.208, -10.018], [-1.016, 5.671, -10.138], [-2.72, 3.728, -10.016], [-3.558, 6.671, -9.817], [-4.668, 2.234, -9.781], [-7.514, 3.627, -8.185], [-1.3, 0.829, -8.186], [-6.225, 4.402, -8.148], [-1.226, 4.449, -8.162], [-0.04, 0.02, -8.167], [-4.968, 3.552, -8.115], [-3.733, 4.437, -8.125], [-6.297, 0.83, -8.146], [-2.547, 0.031, -8.094], [-2.48, 3.618, -8.069], [-5.073, 7.116, -8.108], [-3.836, 0.866, -8.125], [-7.55, 2.659, -6.969], [-1.257, 1.79, -6.969], [-7.545, 6.215, -6.951], [-6.301, 1.785, -6.947], [-1.254, 5.367, -6.934], [-6.277, 5.342, -6.936], [-2.506, 2.657, -6.924], [-5.028, 2.649, -6.902], [-2.529, 6.23, -6.903], [-3.773, 5.349, -6.915], [-3.779, 1.786, -6.911], [-5.037, 6.206, -6.912], [-0.002, 3.565, -5.682], [-6.29, 0.885, -5.672], [-1.249, 0.882, -5.682], [-1.261, 4.451, -5.669], [-7.544, -0.004, -5.673], [-6.294, 4.446, -5.666], [-2.514, 3.553, -5.654], [-5.034, 3.561, -5.66], [-2.514, 0.0, -5.65], [-5.03, -0.004, -5.653], [-3.771, 4.446, -5.654], [-3.771, 0.887, -5.658], [-7.552, 2.669, -4.416], [-1.253, 1.776, -4.416], [-6.295, 1.778, -4.412], [-1.258, 5.342, -4.406], [-7.554, 6.227, -4.407], [-6.297, 5.341, -4.407], [-2.514, 2.665, -4.402], [-5.037, 2.672, -4.405], [-2.515, 6.232, -4.4], [-5.033, 6.224, -4.399], [-3.771, 5.339, -4.404], [-3.778, 1.779, -4.404], [0.0, 0.0, -3.147], [-1.259, 4.451, -3.147], [0.0, 3.561, -3.147], [-1.259, 0.89, -3.147], [-5.036, 0.0, -3.147], [-6.294, 4.451, -3.147], [-5.036, 3.561, -3.147], [-6.294, 0.89, -3.147], [-2.518, 0.0, -3.147], [-3.777, 4.451, -3.147], [-2.518, 3.561, -3.147], [-3.777, 0.89, -3.147], [-6.294, 1.78, -1.888], [0.0, 6.231, -1.888], [-6.294, 5.341, -1.888], [0.0, 2.67, -1.888], [-3.777, 1.78, -1.888], [-5.036, 6.231, -1.888], [-3.777, 5.341, -1.888], [-5.036, 2.67, -1.888], [-1.259, 1.78, -1.888], [-2.518, 6.231, -1.888], [-1.259, 5.341, -1.888], [-2.518, 2.67, -1.888], [-5.036, 3.561, -0.629], [-6.294, 0.89, -0.629], [-5.036, 0.0, -0.629], [-6.294, 4.451, -0.629], [-2.518, 3.561, -0.629], [-3.777, 0.89, -0.629], [-2.518, 0.0, -0.629], [-3.777, 4.451, -0.629], [0.0, 3.561, -0.629], [-1.259, 0.89, -0.629], [0.0, 0.0, -0.629], [-1.259, 4.451, -0.629], [-3.777, 5.341, 0.629], [-5.036, 2.67, 0.629], [-3.777, 1.78, 0.629], [-5.036, 6.231, 0.629], [-1.259, 5.341, 0.629], [-2.518, 2.67, 0.629], [-1.259, 1.78, 0.629], [-2.518, 6.231, 0.629], [-6.294, 5.341, 0.629], [-7.553, 2.67, 0.629], [-6.294, 1.78, 0.629], [-7.553, 6.231, 0.629], [-2.518, 0.0, 1.888], [-3.777, 4.451, 1.888], [-2.518, 3.561, 1.888], [-3.777, 0.89, 1.888], [0.0, 0.0, 1.888], [-1.259, 4.451, 1.888], [0.0, 3.561, 1.888], [-1.259, 0.89, 1.888], [-5.036, 0.0, 1.888], [-6.294, 4.451, 1.888], [-5.036, 3.561, 1.888], [-6.294, 0.89, 1.888], [-1.259, 1.78, 3.147], [-2.518, 6.231, 3.147], [-1.259, 5.341, 3.147], [-2.518, 2.67, 3.147], [-6.294, 1.78, 3.147], [-7.553, 6.231, 3.147], [-6.294, 5.341, 3.147], [-7.553, 2.67, 3.147], [-3.777, 1.78, 3.147], [-5.036, 6.231, 3.147], [-3.777, 5.341, 3.147], [-5.036, 2.67, 3.147], [-2.517, 0.007, 4.396], [-1.252, 0.888, 4.4], [-2.517, 3.568, 4.397], [-1.258, 4.455, 4.401], [-3.779, 4.454, 4.393], [-7.547, -0.003, 4.412], [-3.78, 0.889, 4.394], [-6.299, 0.893, 4.416], [-5.034, 3.56, 4.414], [-5.043, 7.126, 4.416], [-6.289, 4.452, 4.422], [0.004, 3.572, 4.409], [-1.259, 1.81, 5.655], [-1.273, 5.354, 5.651], [-2.524, 2.665, 5.654], [-2.516, 6.225, 5.646], [-3.766, 1.783, 5.646], [-3.789, 5.355, 5.661], [-0.002, 6.221, 5.69], [-5.043, 2.643, 5.681], [-0.017, 2.67, 5.679], [-6.305, 1.796, 5.695], [-5.039, 6.221, 5.706], [-6.303, 5.352, 5.712], [-2.46, 0.021, 6.864], [-1.222, 0.888, 6.838], [-3.809, 4.399, 6.805], [-3.748, 0.857, 6.838], [-0.0, 0.055, 6.884], [-2.561, 3.57, 6.874], [-1.324, 4.458, 6.873], [-6.257, 0.861, 6.905], [-5.06, 3.572, 6.907], [-0.067, 3.61, 6.901], [-4.995, 0.057, 6.927], [-6.33, 4.388, 6.929], [-1.579, 5.816, 8.521], [-2.687, 1.414, 8.523], [-3.515, 4.314, 8.744], [-5.231, 2.379, 8.881], [-0.566, 2.824, 8.809], [-7.091, 0.423, 8.935], [-6.484, 4.946, 8.976], [-4.622, 6.737, 9.045], [-0.842, 4.682, 10.841], [-2.684, 2.863, 10.842], [-1.482, 0.25, 10.971], [-5.293, 3.826, 11.056], [-7.005, 2.018, 11.151], [-3.482, 5.615, 11.256], [-4.34, 0.98, 11.351], [-6.29, 6.223, 11.369], [-1.256, 2.239, 13.059], [-6.882, 3.986, 13.178], [-2.2, 4.696, 13.436], [-4.145, 2.85, 13.372], [-0.363, 6.394, 13.353], [-6.038, 0.957, 13.437], [-2.803, 0.288, 13.587], [-4.802, 5.572, 13.597], [-6.015, 2.677, 15.421], [-0.462, 0.857, 15.432], [-4.705, 0.107, 15.638], [-2.909, 1.876, 15.666], [-6.674, 5.413, 15.664], [-1.06, 3.566, 15.571], [-3.945, 4.281, 15.849], [-2.021, 6.027, 15.969]]}}], "notes_on_the_results": {"notes": ["the search could add or remove atoms at the chemical potentials given, as if from a reservoir, and the interface energy includes what that gained; had the two crystals been their only source, with pure elements left over, the same cells would give 4.25 J/m², or less if those elements reacted in turn"]}, "run_times": ["structure search with the learned potential PET-MAD, 2 runs (204 to 234 atoms): 1,137 to 1,165 s each on 16 vCPUs (AMD EPYC).", "r²SCAN relaxation in our DFT code, 2 runs (204 to 234 atoms): 538 to 1,348 s each on 16 vCPUs (Intel Xeon).", "r²SCAN single point in our DFT code (234 atoms): 747 s on 16 vCPUs (AMD EPYC).", "r²SCAN single point in our DFT code (204 atoms): 126 s on 16 vCPUs (AMD EPYC)."]}